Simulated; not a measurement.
{"material": "amorphous SiO₂/largely crystalline HfO₂ with an oxide layer of 50% W and 50% Yb, at 10.9×10¹⁴ cations/cm²", "family": "thinner and thicker dipole layers between amorphous silica and largely crystalline hafnia", "design": {"dopant": "Yb", "codopant": "W", "share": 50, "cations": 12}, "added_cations_1e14_per_cm2": {"W": 5.44, "Yb": 5.44}, "method": "Learned potentials made this structure. NEP89 quenched the two films, and PET-MAD relaxed them, and then, with every mass set to 25 u, melted the middle of the stack at 5000 K, held it at 3200 K for 4.5 ps, cooled it to 1400 K in 9 ps and then to 100 K, and relaxed it. r²SCAN in VASP at 420 eV (PAW, Γ point, dipole correction) then relaxed it for up to 12 steps, towards 0.12 eV/Å. Atoms tagged 0 stayed where the potentials put them, and those tagged 2 moved as one body. A threshold shift is the vacuum step of a blank, which is the same stack with a layer of HfO₂, less this stack's. The learned potential is poor for open 4f shells, so it melted Lu in place of Yb, and only the DFT relaxation tells the two apart. There Yb is trivalent, with its 4f electrons held in the core, so their levels are left out of the gap. Our DFT code has no PAW file of Eu, Gd or Yb with 4f in the core, so VASP calculated these cells. The undoped ones are our DFT code's. The blank's layer has as many cations as this one. What HSE06 adds to the blank is taken from a blank with eight. No cell was tested for whether bonds still join the silica to the hafnia.", "check_against_measurements": "At this dose the method failed its check. With La, Al and Y, mean shifts from the blank were 0.37 V off, where predicting no shift gives 0.29, though the three came out in the measured order. From the stack with no layer, which wasn't the check's zero, they were 0.20 V off. The measured values were interpolated or scaled from other doses, and the other elements and quantities are unchecked at this one. No measured shift was compared for W. No measured shift was compared for Yb.", "limits": "There is no silicon channel, gate metal or fixed charge, and the layer was put at the interface by hand. The potentials have no explicit long-range electrostatics. PET-MAD's energies favour large dipoles more than r²SCAN's do, so it probably exaggerates differences between layers. The slab's free faces can set its gap. The melt's height is fixed by an assumed volume for each oxide, which the added thickness mostly repeats.", "note": "This is one small glass. Its step scatters from glass to glass by 0.6 to 1.2 V, depending on the layer, so only the mean of many is a prediction. A state's shares are of its weight inside VASP's PAW spheres, and another division would give other shares.", "zero_of_the_shifts": "The blank only adds HfO₂ to HfO₂, which should shift nothing, yet its vacuum step lies 0.41 ± 0.05 V from that of the stack with no layer, for an unknown cause. So the zero of these shifts is unsure by about that much, and those from the blank were mostly more negative than the measured ones. This layer's mean shift is negative from the blank and positive from the stack with no layer, so the calculation doesn't show which way it moves a threshold.", "threshold_shift_of_all_cells_V": {"mean": -0.281, "standard_error": 0.092, "cells": 128, "mean_from_the_stack_with_no_layer": 0.129}, "r2SCAN": {"vacuum_step_hafnia_less_silica_eV": -2.966, "slab_gap_eV": 1.777, "highest_filled_state_shares": {"O": 0.95, "Si": 0.01, "Hf": 0.0, "Yb": 0.04, "W": 0.0}, "lowest_empty_state_shares": {"O": 0.21, "Si": 0.0, "Hf": 0.1, "Yb": 0.0, "W": 0.68}, "threshold_shift_V": 1.222, "largest_force_left_eV_per_angstrom": 0.554, "dopants": {"W": {"effective_coordination_number": 4.17, "oxygen_bond_angstrom": 1.824, "share_of_its_oxygens_on_Si": 0.0, "share_of_its_oxygens_on_Hf": 0.58}, "Yb": {"effective_coordination_number": 4.78, "oxygen_bond_angstrom": 2.176, "share_of_its_oxygens_on_Si": 0.46, "share_of_its_oxygens_on_Hf": 0.25}}, "Si_O_Si_bridges": 44, "oxygens_on_one_Si": 9, "O_O_bonds": 0}, "structure_from_the_learned_potentials": {"cell_angstrom": [10.5, 10.5, 32.0], "elements": "O O O O Si O O Si Si Si O O Si O O O O Si Si O O O O O Si Si O Si O O O O O Si Si Si O Si Si Si Si O O O O O O Si O O O O O O O O O O Si Si Si O O Si O O Si O O O Si O O O O O Hf O O Hf O O O O Hf O O O O O O O Hf O Hf O Hf O O Hf O O Hf Hf Hf Hf O Hf Hf O O Hf O O Hf O O O O O O Hf Hf O Hf O O O O O Hf Hf Hf O O Hf O Hf O O Hf O O O O O Yb O O O O O O W W O Yb Yb W O W Yb O O W O O O Yb O O O O O W O O O O O O O Yb", "tags": "101101000001100010010001011001010111111110001101100101011110111010010001211112222122122111112211122211121112211212122121211121121212222212211222111111111111111111111111111111111111111", "positions_angstrom": [[1.816, 6.506, 10.85], [8.428, 9.501, 7.636], [1.184, 2.477, 9.815], [6.916, 2.361, 12.599], [6.46, 1.243, 6.159], [8.279, 9.271, 12.41], [7.334, 5.438, 5.876], [0.918, 10.482, 6.674], [5.293, 10.36, 8.404], [8.407, 6.592, 6.335], [3.147, 2.494, 6.242], [10.268, 5.334, 13.099], [7.303, 9.646, 11.138], [2.041, 4.934, 6.213], [6.105, 4.55, 8.126], [6.341, 0.931, 7.752], [5.105, 10.231, 9.948], [0.314, 2.493, 8.486], [7.405, 8.448, 8.331], [1.733, 9.447, 10.553], [0.814, 1.424, 7.396], [8.409, 8.034, 5.504], [5.873, 8.886, 7.943], [2.397, 3.446, 11.862], [0.693, 5.272, 7.08], [4.425, 0.246, 11.339], [4.662, 1.472, 12.528], [3.574, 0.929, 6.288], [9.287, 2.164, 8.879], [4.618, 5.379, 10.134], [3.861, 0.274, 7.763], [3.336, 1.225, 10.487], [2.281, 0.068, 5.776], [0.55, 9.343, 9.459], [1.877, 9.921, 12.102], [9.199, 5.57, 11.887], [5.396, 2.995, 10.342], [0.618, 6.527, 9.831], [9.058, 1.215, 10.169], [7.992, 7.973, 13.406], [2.105, 2.081, 11.063], [7.872, 6.982, 7.827], [10.147, 10.115, 5.725], [5.003, 0.852, 5.49], [5.93, 9.939, 11.997], [10.33, 7.94, 9.676], [0.218, 3.897, 7.745], [5.466, 2.87, 12.01], [1.54, 1.055, 12.245], [9.927, 5.966, 6.309], [1.153, 6.205, 8.308], [1.212, 3.776, 14.631], [7.592, 0.254, 5.499], [3.498, 9.755, 12.287], [3.555, 4.084, 8.253], [7.613, 0.554, 10.385], [7.143, 9.464, 17.299], [8.222, 6.766, 12.356], [8.438, 2.901, 12.51], [6.264, 4.364, 6.494], [10.223, 4.303, 14.4], [10.077, 0.012, 9.94], [9.903, 5.614, 10.438], [4.898, 4.13, 9.167], [9.362, 1.968, 11.568], [6.743, 2.852, 6.045], [3.355, 4.049, 6.628], [8.204, 4.311, 11.777], [0.94, 9.397, 7.878], [4.732, 4.597, 5.939], [8.635, 9.6, 6.027], [7.427, 8.525, 9.97], [4.591, 9.55, 24.695], [9.518, 5.035, 15.669], [2.837, 5.948, 20.726], [5.937, 4.376, 22.772], [1.88, 2.503, 22.386], [7.36, 0.804, 26.455], [2.062, 9.549, 24.489], [0.82, 2.551, 26.077], [7.359, 7.807, 26.466], [5.062, 9.595, 21.117], [7.359, 4.3, 26.461], [4.916, 4.305, 26.503], [5.799, 9.472, 18.894], [4.916, 7.799, 26.506], [4.595, 2.553, 24.69], [4.012, 3.418, 15.754], [0.572, 2.421, 20.669], [8.532, 4.328, 22.813], [8.262, 2.968, 20.603], [6.67, 4.695, 17.471], [6.065, 2.551, 26.084], [9.838, 9.55, 24.698], [4.545, 1.107, 21.071], [3.202, 7.52, 22.728], [7.112, 2.779, 22.322], [4.918, 0.803, 26.506], [7.311, 6.06, 24.506], [6.063, 9.55, 26.087], [3.446, 1.182, 22.78], [5.937, 7.749, 22.626], [4.682, 4.593, 17.135], [0.814, 6.051, 26.08], [9.762, 4.306, 20.99], [4.441, 7.653, 21.143], [0.708, 4.318, 22.4], [3.477, 7.801, 24.975], [6.059, 6.052, 26.087], [3.153, 4.312, 22.892], [0.838, 0.485, 22.538], [8.724, 7.803, 24.988], [5.655, 2.927, 20.795], [7.309, 9.552, 24.502], [7.087, 6.075, 22.393], [4.594, 6.053, 24.687], [10.172, 4.305, 26.508], [5.532, 1.153, 15.748], [2.113, 7.804, 26.453], [6.226, 0.951, 22.408], [9.84, 6.055, 24.694], [1.602, 6.278, 22.491], [6.954, 9.489, 22.301], [3.133, 2.82, 20.76], [3.48, 4.302, 24.972], [4.57, 7.964, 19.167], [9.928, 10.03, 16.342], [2.066, 2.554, 24.489], [7.406, 8.764, 20.284], [2.113, 4.298, 26.446], [4.379, 4.391, 21.356], [3.482, 0.801, 24.972], [8.728, 4.303, 24.987], [10.173, 0.803, 26.506], [9.842, 2.555, 24.694], [0.818, 9.549, 26.079], [8.762, 7.15, 18.106], [8.73, 0.802, 24.984], [2.113, 0.799, 26.443], [2.323, 2.09, 17.936], [9.036, 7.57, 19.938], [2.064, 6.058, 24.493], [10.171, 7.799, 26.51], [7.315, 2.557, 24.5], [6.544, 8.144, 14.099], [8.168, 1.674, 17.369], [0.368, 8.581, 15.037], [1.113, 7.206, 18.352], [4.798, 6.373, 16.07], [6.096, 0.822, 19.537], [2.031, 7.341, 15.614], [0.608, 8.016, 22.928], [8.505, 8.012, 22.749], [10.266, 9.577, 22.475], [4.07, 1.465, 16.705], [2.746, 0.314, 20.137], [5.755, 10.155, 14.08], [2.899, 2.828, 13.951], [1.589, 5.788, 19.177], [7.765, 0.284, 14.803], [8.268, 0.137, 16.473], [3.341, 5.429, 11.673], [8.309, 5.864, 20.749], [1.071, 9.166, 13.251], [1.527, 1.398, 19.367], [8.987, 7.752, 14.709], [4.875, 2.746, 18.034], [0.295, 4.54, 19.065], [8.043, 6.147, 16.457], [5.547, 5.975, 20.884], [2.868, 1.117, 15.425], [4.167, 9.085, 15.098], [0.321, 6.374, 20.775], [0.305, 0.383, 18.751], [3.712, 7.387, 15.024], [8.714, 0.223, 22.726], [4.717, 3.996, 12.871], [9.185, 3.084, 13.931], [3.024, 5.143, 18.246], [4.292, 10.491, 17.748], [10.125, 9.208, 20.746], [3.689, 6.763, 13.395], [6.903, 2.705, 18.826]]}, "structure_after_r2SCAN": {"cell_angstrom": [10.5, 10.5, 32.0], "elements": "O O O O Si O O Si Si Si O O Si O O O O Si Si O O O O O Si Si O Si O O O O O Si Si Si O Si Si Si Si O O O O O O Si O O O O O O O O O O Si Si Si O O Si O O Si O O O Si O O O O O Hf O O Hf O O O O Hf O O O O O O O Hf O Hf O Hf O O Hf O O Hf Hf Hf Hf O Hf Hf O O Hf O O Hf O O O O O O Hf Hf O Hf O O O O O Hf Hf Hf O O Hf O Hf O O Hf O O O O O Yb O O O O O O W W O Yb Yb W O W Yb O O W O O O Yb O O O O O W O O O O O O O Yb", "tags": "101101000001100010010001011001010111111110001101100101011110111010010001211112222122122111112211122211121112211212122121211121121212222212211222111111111111111111111111111111111111111", "positions_angstrom": [[1.926, 6.579, 10.838], [8.428, 9.501, 7.636], [1.199, 2.48, 9.811], [7.032, 2.397, 12.664], [6.46, 1.243, 6.159], [8.286, 9.462, 12.418], [7.334, 5.438, 5.876], [0.918, 10.482, 6.674], [5.293, 10.36, 8.404], [8.407, 6.592, 6.335], [3.147, 2.494, 6.242], [10.423, 5.39, 13.062], [7.279, 9.659, 11.09], [2.041, 4.934, 6.213], [6.105, 4.55, 8.126], [6.341, 0.931, 7.752], [5.145, 10.281, 9.956], [0.314, 2.493, 8.486], [7.405, 8.448, 8.331], [1.708, 9.577, 10.529], [0.814, 1.424, 7.396], [8.409, 8.034, 5.504], [5.873, 8.886, 7.943], [2.477, 3.548, 11.831], [0.693, 5.272, 7.08], [4.454, 0.25, 11.358], [4.862, 1.469, 12.5], [3.574, 0.929, 6.288], [9.287, 2.164, 8.879], [4.649, 5.403, 10.107], [3.861, 0.274, 7.763], [3.409, 1.315, 10.541], [2.281, 0.068, 5.776], [0.528, 9.365, 9.453], [1.873, 10.018, 12.083], [9.333, 5.632, 11.875], [5.495, 3.026, 10.326], [0.704, 6.539, 9.83], [9.042, 1.234, 10.172], [8.341, 8.115, 13.389], [2.149, 2.168, 11.057], [7.872, 6.982, 7.827], [10.147, 10.115, 5.725], [5.003, 0.852, 5.49], [5.917, 9.808, 11.996], [10.378, 7.936, 9.729], [0.218, 3.897, 7.745], [5.574, 2.901, 11.97], [1.565, 1.157, 12.251], [9.927, 5.966, 6.309], [1.153, 6.205, 8.308], [1.347, 3.922, 14.68], [7.592, 0.254, 5.499], [3.473, 9.8, 12.243], [3.555, 4.084, 8.253], [7.576, 0.617, 10.434], [7.721, 9.785, 17.043], [8.471, 6.926, 12.312], [8.559, 2.981, 12.537], [6.264, 4.364, 6.494], [10.352, 4.42, 14.394], [9.984, -0.023, 9.936], [10.026, 5.58, 10.436], [4.898, 4.13, 9.167], [9.396, 2.028, 11.548], [6.743, 2.852, 6.045], [3.355, 4.049, 6.628], [8.269, 4.416, 11.866], [0.94, 9.397, 7.878], [4.732, 4.597, 5.939], [8.635, 9.6, 6.027], [7.464, 8.529, 9.968], [5.124, 10.036, 24.274], [9.625, 5.24, 15.586], [3.385, 6.461, 20.332], [6.458, 4.815, 22.374], [2.424, 2.978, 21.994], [7.893, 1.289, 26.033], [2.595, 10.034, 24.068], [1.353, 3.036, 25.656], [7.892, 8.292, 26.045], [5.579, 10.049, 20.753], [7.892, 4.784, 26.04], [5.449, 4.79, 26.082], [6.326, 9.914, 18.545], [5.449, 8.284, 26.085], [5.128, 3.038, 24.269], [4.329, 3.712, 15.535], [1.073, 2.907, 20.343], [9.057, 4.768, 22.424], [8.803, 3.437, 20.227], [7.12, 4.99, 17.34], [6.598, 3.036, 25.662], [10.371, 10.035, 24.276], [5.08, 1.561, 20.668], [3.766, 7.992, 22.36], [7.639, 3.218, 21.913], [5.451, 1.288, 26.085], [7.844, 6.544, 24.084], [6.596, 10.036, 25.666], [3.984, 1.67, 22.39], [6.534, 8.208, 22.228], [5.168, 4.904, 16.835], [1.347, 6.536, 25.658], [10.297, 4.747, 20.601], [5.006, 8.104, 20.775], [1.246, 4.85, 21.973], [4.01, 8.286, 24.553], [6.592, 6.537, 25.666], [3.7, 4.792, 22.478], [1.354, 1.001, 22.168], [9.257, 8.288, 24.567], [6.189, 3.373, 20.416], [7.842, 10.038, 24.08], [7.591, 6.485, 21.993], [5.127, 6.538, 24.266], [10.705, 4.79, 26.087], [6.063, 1.584, 15.476], [2.646, 8.289, 26.032], [6.731, 1.417, 22.038], [10.373, 6.54, 24.272], [2.167, 6.77, 22.061], [7.487, 9.983, 21.906], [3.654, 3.278, 20.376], [4.013, 4.787, 24.55], [5.163, 8.361, 18.821], [10.631, 10.092, 16.204], [2.599, 3.039, 24.068], [7.95, 9.227, 19.957], [2.646, 4.783, 26.025], [4.91, 4.839, 20.93], [4.014, 1.286, 24.551], [9.26, 4.788, 24.565], [10.706, 1.288, 26.085], [10.375, 3.04, 24.273], [1.351, 10.034, 25.657], [9.224, 7.547, 17.799], [9.263, 1.287, 24.562], [2.646, 1.284, 26.021], [2.84, 2.537, 17.614], [9.557, 8.049, 19.577], [2.596, 6.543, 24.072], [10.704, 8.284, 26.089], [7.848, 3.042, 24.078], [6.957, 8.2, 14.247], [8.868, 1.924, 17.179], [0.938, 8.436, 15.055], [1.678, 7.546, 17.666], [5.629, 6.594, 15.767], [6.681, 1.234, 19.238], [3.034, 7.58, 15.106], [1.178, 8.488, 22.495], [9.111, 8.592, 22.377], [10.795, 10.054, 22.087], [4.577, 1.836, 16.426], [3.237, 0.766, 19.83], [6.51, 10.679, 13.842], [3.008, 2.989, 13.876], [2.115, 6.262, 18.744], [8.502, 0.568, 14.654], [9.024, 0.36, 16.313], [3.508, 5.596, 11.695], [8.912, 6.358, 20.443], [1.119, 9.226, 13.245], [2.026, 1.861, 19.04], [9.408, 7.937, 14.62], [5.41, 3.082, 17.742], [0.851, 4.97, 18.704], [8.214, 6.586, 16.201], [6.1, 6.417, 20.522], [3.306, 1.337, 15.257], [4.894, 9.563, 14.778], [0.932, 6.944, 20.276], [0.777, 0.856, 18.431], [4.748, 7.79, 14.574], [9.234, 0.751, 22.336], [4.82, 4.037, 12.813], [9.348, 3.171, 13.936], [3.614, 5.515, 17.985], [4.82, 10.878, 17.525], [10.648, 9.711, 20.348], [4.617, 7.113, 12.952], [7.483, 3.093, 18.434]]}, "run_times": ["melt and quench of 2 cells with the learned potential PET-MAD, 64 runs (183 atoms): 2,363 to 5,221 s each on 4 vCPUs (AMD EPYC, Intel Xeon).", "r²SCAN relaxation in VASP, 128 runs (183 atoms): 1,918 to 6,652 s each on 16 vCPUs (AMD EPYC, Intel Xeon).", "HSE06 single point in VASP, 4 runs (183 atoms): 1,917 to 3,871 s each on 16 vCPUs (AMD EPYC)."]}